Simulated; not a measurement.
{"formula": "C10H4Ba2O9", "space_group": "C2/c", "property": "electric field gradients and quadrupole couplings", "method": {"name": "r²SCAN+rVV10", "program": "dft", "known_error": "In our tests on 74 crystals, 83 quadrupole couplings of various elements lay typically 10% from the measured ones, and within 25% four times in five, though small ones can be far off."}, "notes": ["The gradients are for atoms at rest. Vzz is the tensor's principal value of largest size. A coupling is the size of eQVzz/h, for the isotope's tabulated quadrupole moment Q (Stone, IAEA, INDC(NDS)-0833, 2021). A site's number counts its element's sites in the structure's order.", "Our tests had no ²H. Where water or a CH₃, NH₃ or NH₄ group turns, a measured coupling is an average, and can be far smaller.", "The remaining notes are on the crystal's structure and ground state.", "The gap in r²SCAN+rVV10 is typically 20 to 30% too narrow, by our tests."], "caution": "Some of these results are doubtful; see the notes after them.", "values": {"sites": {"Ba1": {"Vzz_1e21_V_per_m2": 8.04, "asymmetry": 0.95, "isotope": "137Ba", "quadrupole_coupling_size_MHz": 45.9, "highest_NQR_line_MHz": 26.2}, "Ba2": {"Vzz_1e21_V_per_m2": 12.7, "asymmetry": 0.1, "isotope": "137Ba", "quadrupole_coupling_size_MHz": 72.3, "highest_NQR_line_MHz": 36.2}, "H1": {"Vzz_1e21_V_per_m2": 2.82, "asymmetry": 0.05, "isotope": "2H", "quadrupole_coupling_size_MHz": 0.195, "highest_NQR_line_MHz": 0.149}, "H2": {"Vzz_1e21_V_per_m2": 3.59, "asymmetry": 0.14, "isotope": "2H", "quadrupole_coupling_size_MHz": 0.248, "highest_NQR_line_MHz": 0.195}, "C1": {"Vzz_1e21_V_per_m2": 2.96, "asymmetry": 0.1}, "C2": {"Vzz_1e21_V_per_m2": 2.36, "asymmetry": 0.42}, "C3": {"Vzz_1e21_V_per_m2": 3.82, "asymmetry": 0.32}, "C4": {"Vzz_1e21_V_per_m2": 4.12, "asymmetry": 0.3}, "C5": {"Vzz_1e21_V_per_m2": 2.6, "asymmetry": 0.25}, "O1": {"Vzz_1e21_V_per_m2": -14.3, "asymmetry": 0.76, "Vzz_axis": "along c", "isotope": "17O", "quadrupole_coupling_size_MHz": 8.85, "highest_NQR_line_MHz": 2.44}, "O2": {"Vzz_1e21_V_per_m2": -12.1, "asymmetry": 0.73, "Vzz_axis": "at 89° to its shortest bond (to C)", "isotope": "17O", "quadrupole_coupling_size_MHz": 7.48, "highest_NQR_line_MHz": 2.07}, "O3": {"Vzz_1e21_V_per_m2": -11.9, "asymmetry": 0.62, "Vzz_axis": "at 90° to its shortest bond (to C)", "isotope": "17O", "quadrupole_coupling_size_MHz": 7.39, "highest_NQR_line_MHz": 2.08}, "O4": {"Vzz_1e21_V_per_m2": -12.1, "asymmetry": 0.6, "Vzz_axis": "at 89° to its shortest bond (to C)", "isotope": "17O", "quadrupole_coupling_size_MHz": 7.46, "highest_NQR_line_MHz": 2.11}, "O5": {"Vzz_1e21_V_per_m2": -12.8, "asymmetry": 0.5, "Vzz_axis": "at 89° to its shortest bond (to C)", "isotope": "17O", "quadrupole_coupling_size_MHz": 7.91, "highest_NQR_line_MHz": 2.27}}}, "structure": {"cell": {"a": 7.784, "b": 17.489, "c": 8.97, "beta": 115.08}, "sites": [["Ba", "4e", 0, 0.0294, 0.25], ["Ba", "4e", 0, 0.4315, 0.25], ["H", "8f", 0.0646, 0.3115, 0.6133], ["H", "8f", 0.1084, 0.2201, 0.2935], ["C", "8f", 0.0739, 0.2846, 0.9386], ["C", "8f", 0.0852, 0.2057, 0.9603], ["C", "8f", 0.0936, 0.16, 0.5874], ["C", "8f", 0.2051, 0.4118, 0.9337], ["C", "8f", 0.2355, 0.3287, 0.9763], ["O", "4e", 0, 0.1854, 0.25], ["O", "8f", 0.0799, 0.0872, 0.5726], ["O", "8f", 0.1742, 0.4569, 0.0302], ["O", "8f", 0.1986, 0.4319, 0.7968], ["O", "8f", 0.2505, 0.1936, 0.6424]], "relaxed_in": "r²SCAN+rVV10", "starting_structure": "a measured one from the Crystallography Open Database"}, "ground_state": {"method": "r²SCAN+rVV10", "program": "dft", "energy_above_hull_meV_per_atom": 121, "magnetic_order": "none"}, "notes_on_the_results": {"notes": ["By Löwdin's projections, O1's p orbital along the axis of Vzz holds 1.93 electrons, and the two across it 1.57 each on average; O2's p orbital along the axis of Vzz holds 1.81 electrons, and the two across it 1.52 each on average; O5's p orbital along the axis of Vzz holds 1.81 electrons, and the two across it 1.51 each on average. These counts move charge from anions to cations, so they compare only between sites with like neighbours, and to about 0.03 electron. In our tests such counts followed large changes of a gradient, but not always those of about 10%.", "Where the asymmetry is near 1, Vzz's sign and axis say little."]}, "run_times": {"this_property": ["r²SCAN+rVV10 single point with electric field gradients (50 atoms, 80 k-points): 21 s on 16 vCPUs (AMD EPYC).", "r²SCAN+rVV10 single point (50 atoms, 80 k-points): 30 s on 16 vCPUs (AMD EPYC).", "Together these used 14 vCPU-minutes."]}}